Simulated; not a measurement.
{"formula": "Sn3TeSeS", "space_group": "P2_1/m", "property": "effective masses", "method": {"name": "r²SCAN+rVV10 without spin–orbit coupling or phonons, as the bare bands' conductivity masses, averaged over each edge's carriers at 300 K", "program": "The DFT code and BoltzTraP2 26.3.1", "known_error": "In our tests against HSE06 with spin–orbit coupling, r²SCAN's mean masses were 8% off for the electrons of 12 semiconductors and 13% off for the holes of nine, which were mostly too light."}, "notes": ["The layers lie in the bc plane.", "A carrier's mass is the harmonic mean over directions.", "The distance to the next band is the least at one k-point, among the states within 0.1 eV of the edge.", "Spin–orbit coupling on its heavy atoms can change the masses markedly.", "Coordinates of k are in the reciprocal axes of the conventional cell."], "caution": "The crystal's structure or ground state is in some doubt; see the notes after the results.", "structure": {"cell": {"a": 8.571, "b": 4.185, "c": 9.903, "beta": 106.61}, "sites": [["Sn", "2e", 0.0357, 0.25, 0.2821], ["Sn", "2e", 0.2833, 0.25, 0.9641], ["Sn", "2e", 0.5888, 0.25, 0.4051], ["Te", "2e", 0.7488, 0.25, 0.7776], ["Se", "2e", 0.1882, 0.25, 0.5662], ["S", "2e", 0.5789, 0.25, 0.137]], "relaxed_in": "r²SCAN+rVV10", "starting_structure": "a calculated one from the Alexandria database"}, "values": {"electron_mass_mₑ": 0.19, "electron_masses_by_direction_mₑ": {"at 12° from c": 0.18, "across that direction": 0.2}, "electron_mass_within_layers_mₑ": 0.19, "electron_density_of_states_mass_mₑ": 0.3, "effective_density_of_conduction_states_at_300_K_per_cm3": 4e+18, "conduction_bottom_at": "near k = (0, 0.33, 0)", "distance_to_the_next_conduction_band_eV": 0.97, "hole_mass_mₑ": 0.27, "hole_masses_by_direction_mₑ": {"along b": 0.14, "at 10° from a": 0.27, "at 10° from the normal to the ab plane": 2.3}, "hole_mass_within_layers_mₑ": 0.24, "hole_density_of_states_mass_mₑ": 0.62, "effective_density_of_valence_states_at_300_K_per_cm3": 1.2e+19, "valence_top_at": "Γ", "distance_to_the_next_valence_band_eV": 0.09}, "ground_state": {"method": "r²SCAN+rVV10", "program": "dft", "energy_above_hull_meV_per_atom": 41, "magnetic_order": "none"}, "notes_on_the_results": {"notes": ["The remaining notes are on the crystal's structure and ground state.", "In r²SCAN+rVV10, a gap as narrow as this crystal's is often half the real one, or less."]}, "run_times": {"this_property": ["r²SCAN+rVV10 single point with band energies, 6 runs (12 atoms, 72 k-points): from 12 s (bands at 50 k-points) to 23 s (bands at 320 k-points) on 16 vCPUs (AMD EPYC), summing to 1.9 min.", "r²SCAN+rVV10 single point with band energies (12 atoms, 72 k-points, bands at 1 k-point): 18 s on 4 vCPUs (AMD EPYC).", "BoltzTraP2, band interpolation and Boltzmann transport (12 atoms, 4 bands, 775 irreducible k-points): 21 s on 4 vCPUs (AMD EPYC).", "Together these used 34 vCPU-minutes."]}}